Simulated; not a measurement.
{"formula": "C4H14F4N2Si", "space_group": "P2_1/c", "property": "orbital make-up of the electronic states", "method": {"name": "r²SCAN+rVV10, with Löwdin's projections of the states", "program": "our DFT code", "known_error": "In our tests on 61 crystals, our DFT code and VASP agreed within 0.05 eV on a centre and 1 point on a share nine times in ten, but another choice of orbitals often changes a share by 10 to 60% of itself, and typically moves a centre by 0.1 eV, or by 0.3 for an early metal's d and 0.7 for a metal's p."}, "notes": ["Our DFT code projects the states on free atoms' orbitals, made orthogonal by Löwdin's method, and our own script averages over energy, so counts and shares are approximate.", "A shell's centre is the mean energy of the middle 80% of its filled states, over all its element's atoms, and its marks are the means around their 10% and 90% points. Its count includes its share of the bonds, so a formally empty shell has one too.", "Energies are from the valence-band top, and states are counted down to −12 eV. A shell may have gaps between its marks, so its centre is a mean and needn't be a level. Weight in a distant band can pull a mark far out, and the centre too.", "The shares of the highest filled and the lowest empty state are means over any states that are degenerate with them. Those within 0.3 eV can differ, since a flatter band nearby can outweigh that state.", "The remaining notes are on the crystal's structure and ground state.", "In a crystal of molecules, the gap in r²SCAN+rVV10 was typically 35 to 45% narrower than by G₀W₀ in our tests."], "caution": "Some of these results are doubtful; see the notes after them.", "structure": {"cell": {"a": 8.41, "b": 6.684, "c": 7.09, "beta": 100.56}, "sites": [["N", "4e", 0.1313, 0.0386, 0.8097], ["H", "4e", 0.0672, 0.514, 0.1832], ["H", "4e", 0.1418, 0.1889, 0.7873], ["H", "4e", 0.279, 0.7142, 0.3288], ["H", "4e", 0.3111, 0.5256, 0.0341], ["H", "4e", 0.3608, -0.0113, 0.9746], ["H", "4e", 0.3926, 0.1805, 0.6755], ["H", "4e", 0.5009, 0.5467, 0.1893], ["Si", "2a", 0, 0, 0], ["C", "4e", 0.2949, 0.5525, 0.3329], ["C", "4e", 0.38, 0.0178, 0.6739], ["F", "4e", 0.0474, 0.745, 0.5121], ["F", "4e", 0.1595, 0.0491, 0.1762]], "relaxed_in": "r²SCAN+rVV10", "starting_structure": "a measured one from the Crystallography Open Database"}, "values": {"filled_shells": {"N 2p": {"electrons_per_atom": 4.1, "centre_eV": -3.98, "lower_mark_eV": -7.4, "upper_mark_eV": -0.3}, "H 1s": {"electrons_per_atom": 0.7, "centre_eV": -3.97, "lower_mark_eV": -10.3, "upper_mark_eV": -0.6}, "Si 3p": {"electrons_per_atom": 0.8, "centre_eV": -4.22, "lower_mark_eV": -5.4, "upper_mark_eV": -1.5}, "C 2p": {"electrons_per_atom": 3.2, "centre_eV": -2.61, "lower_mark_eV": -6.4, "upper_mark_eV": -0.5}, "F 2p": {"electrons_per_atom": 5.7, "centre_eV": -2.16, "lower_mark_eV": -4.7, "upper_mark_eV": -0.6}}, "shares_within_0.3_eV_of_the_valence_band_top_percent": {"F 2p": 35, "N 2p": 32, "C 2p": 20, "H 1s": 8, "Si 3p": 2, "the rest": 3}, "shares_within_0.3_eV_of_the_conduction_band_bottom_percent": {"H 1s": 42, "C 2p": 10, "N 2p": 3, "Si 3p": 2, "F 2p": 1, "the rest": 43}, "shares_of_the_highest_filled_state_percent": {"F 2p": 40, "N 2p": 33, "C 2p": 16, "H 1s": 6, "Si 3p": 3, "the rest": 2}, "shares_of_the_lowest_empty_state_percent": {"H 1s": 42, "C 2p": 10, "N 2p": 3, "the rest": 45}}, "ground_state": {"method": "r²SCAN+rVV10", "program": "our DFT code", "energy_above_hull_meV_per_atom": 49, "magnetic_order": "none"}, "notes_on_the_results": {"notes": ["What a shell has below the lowest energy that is counted, as in the 2s bands of N, O and F, is left out, so its count can be short. That limit may run through a band here, so the marks and centres of H 1s may depend on it.", "The rest of the states lies in shells that aren't named, such as most elements' outer s, or in no orbital, as between the atoms. At the conduction-band bottom it is so large that the named shells are a poor description.", "The remaining notes are on the crystal's structure and ground state.", "Its volume ends 7% smaller than in the measured structure from which it began. The calculation leaves out thermal and zero-point expansion."]}, "run_times": {"this_property": ["Our DFT code, r²SCAN+rVV10 single point with density of states (50 atoms, 48 k-points, 504-point k-mesh for the density of states): 44 s on 16 vCPUs (AMD EPYC)."]}}